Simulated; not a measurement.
{"fragment": "O2", "formula": "O2", "covered_by": "acac*, 4 in the cell, or 2.5 a nm²", "abbreviations": {"acac": "acetylacetonate, C5H7O2"}, "face": "Ru(0001)", "about": "Part of a network of reactions for the thermal atomic layer deposition of Ru on itself. The slab was cut from the crystal at rev-vdW-DF2's lattice (a = 2.711, c = 4.276 Å), and is 6.4 Å thick, with its lowest 50% of atoms held. In rev-vdW-DF2's tests of this slab with Cl, CO and an adatom, a finer k-mesh than the energies' moved an energy of adsorption by up to 0.01 eV (0.5%), a wider cell (where the site was the same) by 0.01 eV (0.6%), and more held layers by 0.07 eV (3.3%), where the percentages are of those energies' mean size.", "method": "Plane-wave PAW DFT in our DFT code. rev-vdW-DF2 made the structures and vibrations, from starts that learned potentials proposed, and r²SCAN+rVV10, optB88-vdW and RPBE are single points on those structures. optB88-vdW is close kin to rev-vdW-DF2, so their agreement shows little. RPBE has no dispersion, so it binds large fragments too weakly, to the slab and to each other. A star marks what is adsorbed. Energies are electronic, with no zero-point energy unless they say so. PET-MAD ran with D3 dispersion. The slab is Ru100, with its lowest 50 atoms held, in a cell of 1.59 nm² by 25 Å, with a dipole correction. Its k-mesh is 2×2 shifted for structures and 3×3 shifted for energies, which are extrapolated from a Gaussian smearing of 0.2 eV. Each energy had a search for lower electronic states. rev-vdW-DF2's also tested for a magnet, and the other methods have spin only where it found one. In a bond or a structure the slab's atoms are marked (s) and the layer's (l), and z is from the slab's highest atom under the layer alone. Atoms count as bonded within 1.22 times the sum of their covalent radii plus 0.1 Å, and hollows of different stacking aren't told apart. Wavenumbers are with the slab held still, so by the reduced mass the stretch of a bond to one of its atoms is too low, by up to about half where that atom is much the lighter. The layer is held still too, so the stretch of a heavy atom's bond to one of its light atoms can be several times too low. The layer's copies are spectators, and whatever the equation names is added to them. Every structure has that same count, which stay whole on the slab but are arranged anew, and its energy is taken against the layer alone, as its own search arranged it, which needn't be the lowest way. What is added can squeeze the spectators into the rest of a small cell, which can cost more than on a wide face at this coverage. Only a metal atom that is added, bare or in a complex, may bond to spectators, and not if one of its ligands is their like. Any other bond to one counts as another species, and so as another step. Whether such a layer would form, or last at a process's temperature, isn't tested here.", "the_layer_alone_in_rev-vdW-DF2": {"copies_by_their_bonds": {"C to 1 Ru (×2); O to 1 Ru (×2)": 2, "C to 1 Ru (×3); O to 1 Ru; O to 2 Ru": 1, "C to 1 Ru; H to 1 Ru (×2); O to 1 Ru (×2)": 1}}, "known_errors": ["Against 9 binding energies of H, O and small molecules on Ru, Rh and Ir, derived from measurements, the mean absolute error was 0.33 eV (29% of the mean size) in rev-vdW-DF2, 0.49 (43%) in r²SCAN+rVV10, 0.33 (29%) in optB88-vdW and 0.29 (25%) in RPBE. In rev-vdW-DF2, all of them were too strong. RPBE's error is mostly that of NH₃ and two alkanes, which it binds too weakly or not at all. In rev-vdW-DF2, 7 differences between them of over 0.2 eV (0.61 on average) were 25% off, and 100% had the right sign. So rev-vdW-DF2 missed our pass mark (0.2 eV and 25%, with differences under 50% off and 85% right in sign). Trends between faces are barely tested. No measured case had a halogen, a precursor or a large ligand, or was on Mo or a compound.", "That check is of clean faces. Among spectators only two values were checked, water's binding among O on Ru and CO's barrier to burning among O on Rh (with 0.44 of a layer, against the measured 0.5), and the mean absolute error was 0.18 eV (20% of the mean size) in rev-vdW-DF2, 0.33 (37%) in r²SCAN+rVV10, 0.18 (21%) in optB88-vdW and 0.27 (30%) in RPBE. These are too few for a pass.", "A lower arrangement may exist. A fragment that is no step's reactant has seldom had such a start.", "Of 161 random states and tops on covered faces, a search twice as long from another seed found one lower by over 0.1 eV for 29 (18%), by 1.12 eV at most, and only a higher one for 25. It found one for 1 of the 2 that had none.", "In 14 random cases with no spin in the narrower cells, VASP's r²SCAN+rVV10 gave the saddles' heights over their two ends within 0.008 eV of this program's on average (1.0% of their mean size), and 0.04 eV at worst."], "search": "The learned potential PET-MAD relaxed 56 starts, and then 32 changes to the lowest. The starts brought the free molecule down onto the layer or into a hole in it, or took its poses from the clean face, so a lower form may lie behind a barrier. Some were set aside, as it bonded to a spectator (1 start). Another learned potential relaxed the lowest again. DFT relaxed 4 of the proposed structures.", "reaction": "O2(g) → O2*", "its_energy_eV": {"covered": {"rev-vdW-DF2": -2.64, "r²SCAN+rVV10": -2.65, "optB88-vdW": -2.63, "RPBE": -1.49, "range": "1.16 eV, 49% of their mean size (0.02 eV without RPBE)", "signs": "agree"}}, "in_rev-vdW-DF2": {"bonded": "O to 1 Ru; O to 2 Ru", "bonds_to_the_slab_Å": {"O1–Ru(s)": [2.0], "O2–Ru(s)": [2.14, 2.17]}, "own_bonds_Å": {"O1–O2": 1.49}, "bader_charge_e": -0.99, "bader_charges_e": {"O1": -0.51, "O2": -0.49}, "work_function_eV": {"the_layer_alone": 3.63, "with_it": 3.69}, "wavenumbers_cm-1": "208 223 306 373 436 625", "to_the_nearest_spectators_Å": ["O1–H(l) 2.13", "O1–H(l) 2.14", "O2–O(l) 2.73"], "structure_Å": "O1 0.00 0.00 1.81; O2 -1.27 -0.73 1.58; Ru(s) 0.49 0.33 -0.10; Ru(s) -0.88 -1.98 -0.11; Ru(s) -2.18 0.26 -0.12; H(l) 1.92 0.28 2.68; H(l) -0.74 1.86 2.55; O(l) -3.80 -1.69 1.99"}, "notes": ["So that value says nothing of the layer's effect, and isn't given."], "doubts": ["Some of these results are doubtful; see the notes after them."], "notes_on_the_results": {"doubts": ["In rev-vdW-DF2 2 of 4 starts of O2* didn't stay as they were. The lowest of those became 2 O*, 1.81 eV below the given state, which may be short-lived."]}, "run_times": ["a search for a fragment's layers with the learned potential PET-MAD (226 atoms): 8,138 s on 16 vCPUs (AMD EPYC).", "anneals by molecular dynamics, and relaxations with a learned potential, and not DFT (156 atoms): 108 s on one shared H100.", "relaxations with a learned potential, and not DFT, 2 runs (156 to 158 atoms): 3 to 4 s each on one shared H100.", "rev-vdW-DF2 relaxation of a slab in our DFT code, 8 runs (156 to 158 atoms): 301 to 4,412 s each on 16 vCPUs (AMD EPYC, Intel Xeon).", "a run of our DFT code that needed more memory (156 atoms): 382 s on 16 vCPUs (AMD EPYC).", "rev-vdW-DF2 single point on a slab in our DFT code, with a search for lower electronic states (156 atoms): 546 s on 32 vCPUs (AMD EPYC).", "a search for a fragment's poses with the learned potential PET-MAD (102 atoms): 189 s on 16 vCPUs (AMD EPYC).", "a search for a fragment's poses among spectators with the learned potential PET-MAD (158 atoms): 768 s on 16 vCPUs (AMD EPYC).", "rev-vdW-DF2 single point on a slab in our DFT code, with a search for lower electronic states, 3 runs (156 to 158 atoms): 96 to 1,942 s each on 16 vCPUs (AMD EPYC, Intel Xeon).", "r²SCAN+rVV10 single point on a slab in our DFT code, with a search for lower electronic states, 2 runs (156 to 158 atoms): 397 to 575 s each on 16 vCPUs (AMD EPYC).", "optB88-vdW single point on a slab in our DFT code, with a search for lower electronic states, 2 runs (156 to 158 atoms): 174 to 183 s each on 16 vCPUs (AMD EPYC, Intel Xeon).", "RPBE single point on a slab in our DFT code, with a search for lower electronic states, 2 runs (156 to 158 atoms): 121 to 143 s each on 16 vCPUs (AMD EPYC).", "rev-vdW-DF2 force constants of an adsorbate by finite differences in our DFT code (158 atoms): 863 s on 16 vCPUs (AMD EPYC)."]}